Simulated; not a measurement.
{"reaction": "Te(OtBu)2 + NH3 → Te(NH2)(OtBu) + tBuOH", "what": "Exchange of OtBu in bis(tert-butoxo)tellurium with NH3, in the gas", "ligands": {"OtBu": "tert-butoxo", "NH2": "amido"}, "about": "Each species is calculated as one uncharged molecule in vacuum, in its lowest form found, whatever its form in a real solid, liquid or vapour. Molecules are chosen to fill series, and some have never been made.", "series": ["Exchange of OtBu in M(OtBu)2 with NH3, in the gas", "Exchange of X in TeX2 with NH3, in the gas"], "method": {"program": "The DFT code, in Gaussian basis sets, with all electrons and scalar relativity (X2C).", "structures": "Shapes, conformers and spins were searched with the learned potential OrbMol-v2. The lowest few of each spin were then relaxed in PBE0-D3(BJ), which also gave the harmonic vibrations. That used x2c-TZVPPall on C and H, and the energies' basis on other atoms.", "energies": "Single points on those structures, each with a search for lower electronic states, in x2c-TZVPPall (quadruple zeta from K on) with added diffuse functions, and with no counterpoise correction. Open shells are unrestricted, and so is a singlet where that lowers it. Each species has the spin that is lowest in ωB97M-V, which is the main method. ωB97M(2) is a double hybrid.", "CCSD(T)": "On restricted Hartree–Fock orbitals, in x2c-TZVPPall, plus MP2's change on going to x2c-QZVPPall with added diffuse functions. Hf to Hg instead have cc-pwCVTZ-PP and cc-pwCVQZ-PP, with core potentials. The valence is correlated, with any shells just under it, and the rest is frozen. It isn't extrapolated to a complete basis.", "thermal_terms": "An ideal gas at 1 bar, of rigid rotors with PBE0-D3(BJ)'s unscaled harmonic vibrations. The entropy of modes under about 100 cm⁻¹ is damped by Grimme's formula. Only one conformer counts, so entropies and free energies of floppy molecules are rough. All the methods share these terms, and the spin–orbit shift.", "charges_and_bond_orders": "Intrinsic charges and spin populations come from the DFT code's own form of intrinsic atomic orbitals, and bond orders are Wiberg–Mayer indices in similar orbitals.", "spin_orbit_coupling": "Its shift is that of self-consistent two-component PBE0, in a triple-zeta basis with spin–orbit core potentials on heavy atoms. A light degenerate radical has its first-order lowering instead, and a free F, Cl or Br atom has its hydride's shift plus that lowering (an atom's from the DFT code's built-in PBE atom)."}, "check_against_measurements": "This reaction counts as unchecked, as the check had too few cases like it. On 30 measured exchange enthalpies (nearly all the mean, per ligand, of replacing all of a centre's halides, methyls or hydrides with HF or water), ωB97M-V is off by a mean of 5 kJ/mol (11%), and passes the marks that were set beforehand.", "check_of_the_search": "Of 139 random reactions that were searched again, with 2.5 times the effort and other random starts, 0 of 263 species and 2 of 32 saddles came out over 4 kJ/mol lower. The largest fall in a barrier was 41 kJ/mol (13%). The reaction enthalpies moved by a mean of 0.1 kJ/mol (0.04%). That leaves out 1 whose repeat hadn't ended.", "products_less_reactants": {"enthalpy_at_298_K_kJ_per_mol": {"ωB97M-V": 9.5, "PBE0-D3(BJ)": 6.6, "r²SCAN-D4": 12.4, "ωB97M(2)": 13.4, "CCSD(T)": 12.7}, "agreement": "The 5 values agree on its sign. They span 7 kJ/mol, or 72% of ωB97M-V's.", "its_parts_kJ_per_mol": {"ωB97M-V electronic energy": 8.0, "spin–orbit shift": 0.7, "PBE0-D3(BJ) zero-point energy": 4.5, "heating to 298 K": -3.7}, "PBE0-D3(BJ)_entropy_at_298_K_J_per_mol_K": 40, "ωB97M-V_Gibbs_energy_at_1_bar_kJ_per_mol": {"298 K": -3, "500 K": -13, "700 K": -23}, "D3(BJ)_dispersion's_part_of_PBE0's_value_kJ_per_mol": 10.0}, "barrier": {"path": "One step, in the reactant's spin, in which one molecule of the co-reactant binds to the centre, and passes a hydrogen to the leaving ligand's donor atom. No other mechanism was searched, and one may be faster. Any complex of the two reactants isn't calculated here. Where a Lewis acid meets a base such as NH3 or H2O, the barrier from their complex can be higher by 100 kJ/mol or more.", "search": "It's the lowest found in 40 tries with the learned potential OrbMol-v2, refined in PBE0-D3(BJ). It was followed downhill to both sides in PBE0-D3(BJ) too. ", "check_against_measurements": "This kind of step is unchecked, as the check had no such case. A check on 9 measured activation energies (of β-hydride elimination from alkyls of B, Al and Ga, and of the decay of SiH4, Si2H6 and GeH4) missed its marks, as only 5 gave a saddle in PBE0. With ωB97M-V added for such saddles, 9 of the same cases give one, and ωB97M-V is off by a mean of 10 kJ/mol (6.3%), and most on Si2H6, whose saddle lies under its products. Its changes between like molecules are 83% off, and too few are clear for a verdict.", "from_the_separate_reactants_to_the_saddle_without_tunnelling": {"enthalpy_at_298_K_kJ_per_mol": {"ωB97M-V": 89.9, "PBE0-D3(BJ)": 77.7, "r²SCAN-D4": 74.9, "ωB97M(2)": 94.1, "CCSD(T)": 91.1}, "agreement": "The 5 values agree on its sign. They span 19 kJ/mol, or 21% of ωB97M-V's.", "its_parts_kJ_per_mol": {"ωB97M-V electronic energy": 93.9, "spin–orbit shift": -0.9, "PBE0-D3(BJ) zero-point energy": 2.3, "heating to 298 K": -5.3}, "PBE0-D3(BJ)_entropy_at_298_K_J_per_mol_K": -154, "ωB97M-V_Gibbs_energy_at_1_bar_kJ_per_mol": {"298 K": 136, "500 K": 167, "700 K": 198}, "D3(BJ)_dispersion's_part_of_PBE0's_value_kJ_per_mol": -13.1}, "saddle_in_PBE0-D3(BJ)": {"imaginary_wavenumber_cm⁻¹": 229, "breaking": [{"bond": "N–H", "length_Å": 1.472, "order": 0.3}, {"bond": "Te–O", "length_Å": 2.223, "order": 0.42}], "forming": [{"bond": "O–H", "length_Å": 1.065, "order": 0.55}, {"bond": "Te–N", "length_Å": 2.238, "order": 0.6}], "moving_hydrogen's_intrinsic_charge_e": 0.35, "centre's_intrinsic_charge_e": 0.77, "atoms_Å": "Te 0.000 0.000 0.000; C 0.051 0.705 3.360; C 0.718 -0.578 2.882; C 2.202 -0.332 2.632; C 0.544 -1.676 3.922; O 0.101 -1.087 1.699; H 0.521 1.059 4.280; H -1.009 0.541 3.552; H 0.144 1.490 2.607; H 2.676 -1.246 2.268; H 2.343 0.455 1.889; H 2.707 -0.022 3.550; H 1.027 -1.400 4.862; H 0.988 -2.605 3.561; H -0.514 -1.852 4.116; C -4.386 0.399 0.879; C -3.144 -0.478 0.912; C -3.146 -1.465 -0.241; C -3.025 -1.196 2.240; O -2.028 0.447 0.792; H -5.279 -0.214 1.005; H -4.466 0.927 -0.074; H -4.353 1.135 1.683; H -4.006 -2.131 -0.154; H -2.239 -2.071 -0.232; H -3.211 -0.950 -1.201; H -3.869 -1.878 2.361; H -2.096 -1.761 2.282; H -3.040 -0.482 3.064; N -1.253 1.342 -1.280; H -2.082 1.014 -0.108; H -0.828 2.250 -1.411; H -1.441 0.935 -2.187"}}, "rates": {"method": "Transition-state theory for this one path, with no tunnelling or recrossing, for a free precursor molecule in 100 Pa of the co-reactant. It's capped where the step or its reverse would outrun the collisions of hard spheres 5 Å across. Where the two bind by over about 90 kJ/mol, most of the precursor can be held as their complex, and reacts more slowly than this. It's the forward rate alone, in the high-pressure limit, so a small molecule at a reactor's pressure can be far slower, and a surface far faster. The rates aren't checked against measurements, and an error of 10 kJ/mol changes one 8-fold at 300 °C. The methods share their entropies, whose error can be tenfold too, and isn't in the spread.", "200 °C": {"log10_of_the_rate_per_s": {"ωB97M-V": -8.0, "PBE0-D3(BJ)": -6.7, "r²SCAN-D4": -6.3, "ωB97M(2)": -8.5, "CCSD(T)": -8.1}, "spread_across_methods_in_powers_of_ten": 2.1, "in_ωB97M-V": {"set_by": "the saddle", "ΔH_kJ_per_mol": 90, "log10_of_the_prefactor_of_exp(−ΔH/RT)_per_s": 1.9}}, "300 °C": {"log10_of_the_rate_per_s": {"ωB97M-V": -6.2, "PBE0-D3(BJ)": -5.1, "r²SCAN-D4": -4.8, "ωB97M(2)": -6.6, "CCSD(T)": -6.3}, "spread_across_methods_in_powers_of_ten": 1.7, "in_ωB97M-V": {"set_by": "the saddle", "ΔH_kJ_per_mol": 91, "log10_of_the_prefactor_of_exp(−ΔH/RT)_per_s": 2.1}}, "400 °C": {"log10_of_the_rate_per_s": {"ωB97M-V": -4.9, "PBE0-D3(BJ)": -4.0, "r²SCAN-D4": -3.7, "ωB97M(2)": -5.2, "CCSD(T)": -5.0}, "spread_across_methods_in_powers_of_ten": 1.5, "in_ωB97M-V": {"set_by": "the saddle", "ΔH_kJ_per_mol": 91, "log10_of_the_prefactor_of_exp(−ΔH/RT)_per_s": 2.2}}}, "species": [{"species": "Te(OtBu)2", "name": "bis(tert-butoxo)tellurium", "formula": "C8H18O2Te", "spin": "singlet", "starts_relaxed": {"by the learned potential": 32, "by DFT, until clearly higher": 1}, "in_PBE0-D3(BJ)": {"bonds_to_the_centre": [{"ligand": "OtBu", "count": 2, "distances_Å": {"Te–O": 1.945}, "bond_order": 0.82, "relaxed_force_constant_N_per_m": 317, "ligand's_intrinsic_charge_e": -0.41}], "angles_degrees": {"O–Te–O": [99]}, "centre's_charge_e": {"intrinsic": 0.82, "Bader": 1.11}, "dipole_moment_D": 0.25, "highest_filled_level_eV": -5.79, "orbital_gap_eV": 4.68, "zero_point_energy_kJ_per_mol": 659.0, "entropy_at_298_K_J_per_mol_K": 501, "strongest_harmonic_infrared_bands_[cm⁻¹,km/mol]": [[911, 141], [1201, 186], [1389, 101], [3124, 72], [3140, 138]], "atoms_Å": "Te 0.000 0.000 0.000; C 0.269 1.263 3.109; C 1.112 0.048 2.759; C 2.498 0.464 2.297; C 1.202 -0.902 3.941; O 0.468 -0.741 1.736; H 0.734 1.823 3.923; H -0.731 0.958 3.420; H 0.170 1.930 2.250; H 3.089 -0.415 2.033; H 2.432 1.119 1.426; H 3.020 1.007 3.087; H 1.686 -0.412 4.788; H 1.778 -1.788 3.672; H 0.204 -1.219 4.246; C -3.987 0.998 0.948; C -2.940 0.015 0.450; C -3.259 -0.436 -0.965; C -2.832 -1.174 1.388; O -1.719 0.785 0.460; H -4.970 0.526 0.978; H -4.035 1.866 0.290; H -3.734 1.341 1.952; H -4.213 -0.965 -0.996; H -2.487 -1.115 -1.335; H -3.319 0.426 -1.633; H -3.778 -1.718 1.420; H -2.054 -1.865 1.054; H -2.583 -0.845 2.397"}}, {"species": "NH3", "name": "ammonia", "formula": "H3N", "smiles": "N", "spin": "singlet"}, {"species": "Te(NH2)(OtBu)", "name": "amido(tert-butoxo)tellurium", "formula": "C4H11NOTe", "spin": "singlet", "starts_relaxed": {"by the learned potential": 32, "by DFT, until clearly higher": 1}, "in_PBE0-D3(BJ)": {"bonds_to_the_centre": [{"ligand": "NH2", "count": 1, "distances_Å": {"Te–N": 1.985}, "bond_order": 0.98, "relaxed_force_constant_N_per_m": 270, "ligand's_intrinsic_charge_e": -0.28}, {"ligand": "OtBu", "count": 1, "distances_Å": {"Te–O": 1.964}, "bond_order": 0.77, "relaxed_force_constant_N_per_m": 296, "ligand's_intrinsic_charge_e": -0.44}], "angles_degrees": {"N–Te–O": [102]}, "centre's_charge_e": {"intrinsic": 0.72, "Bader": 1.02}, "dipole_moment_D": 1.62, "highest_filled_level_eV": -5.92, "orbital_gap_eV": 5.04, "zero_point_energy_kJ_per_mol": 397.9, "entropy_at_298_K_J_per_mol_K": 410, "strongest_harmonic_infrared_bands_[cm⁻¹,km/mol]": [[500, 197], [937, 68], [1210, 108], [1386, 52], [3136, 54]], "atoms_Å": "Te 0.000 0.000 0.000; N 1.070 0.360 1.632; H 0.649 0.031 2.488; H 1.393 1.310 1.732; C -0.719 3.265 0.510; C -1.805 2.378 -0.080; C -1.796 2.455 -1.598; C -3.167 2.775 0.466; O -1.644 1.017 0.349; H -0.706 3.177 1.598; H 0.262 2.984 0.118; H -0.894 4.310 0.249; H -0.826 2.142 -1.993; H -1.982 3.476 -1.936; H -2.569 1.806 -2.013; H -3.939 2.115 0.067; H -3.409 3.803 0.188; H -3.176 2.695 1.554"}}, {"species": "tBuOH", "name": "tert-butanol", "formula": "C4H10O", "smiles": "CC(C)(C)O", "spin": "singlet"}], "run_times": ["search over shapes, conformers and spins, with the learned potential OrbMol-v2, 4 runs (4 to 29 atoms): 11 to 187 s each on 4 vCPUs (AMD EPYC).", "PBE0-D3(BJ) relaxations and vibrations, in the DFT code (29 atoms): 293 s on 16 vCPUs (AMD EPYC).", "single points in four functionals, with PBE0's charges and bond orders, in the DFT code, 2 runs (29 to 33 atoms): 261 to 296 s each on 16 vCPUs (AMD EPYC).", "PBE0-D3(BJ) relaxations and vibrations, in the DFT code, 2 runs (4 to 15 atoms): 7 to 30 s each on 4 vCPUs (AMD EPYC).", "single points in four functionals, with PBE0's charges and bond orders, in the DFT code, 2 runs (4 to 15 atoms): 15 to 38 s each on 4 vCPUs (AMD EPYC).", "PBE0-D3(BJ) relaxations and vibrations, in the DFT code (18 atoms): 191 s on 8 vCPUs (AMD EPYC).", "single points in four functionals, with PBE0's charges and bond orders, in the DFT code (18 atoms): 106 s on 8 vCPUs (AMD EPYC).", "PBE0 single points without and with spin–orbit coupling, in the DFT code, 2 runs (18 to 29 atoms): 14 to 49 s each on 8 vCPUs (Intel Xeon).", "CCSD(T) in a triple-zeta basis, and MP2 in a quadruple-zeta one, in the DFT code, 2 runs (29 to 33 atoms): 45 to 89 s each on one H200.", "PBE0 single points without and with spin–orbit coupling, in the DFT code, 2 runs (4 to 15 atoms): 3 to 5 s each on 4 vCPUs (AMD EPYC).", "CCSD(T) in a triple-zeta basis, and MP2 in a quadruple-zeta one, in the DFT code (4 atoms): 3 s on 4 vCPUs (AMD EPYC).", "CCSD(T) in a triple-zeta basis, and MP2 in a quadruple-zeta one, in the DFT code, 2 runs (15 to 18 atoms): 28 to 315 s each on 16 vCPUs (AMD EPYC).", "search for the saddle point, with the learned potential OrbMol-v2 (33 atoms): 769 s on 4 vCPUs (AMD EPYC).", "PBE0-D3(BJ) saddle search and vibrations, in the DFT code (33 atoms): 670 s on 16 vCPUs (AMD EPYC).", "PBE0 single points without and with spin–orbit coupling, in the DFT code (33 atoms): 43 s on 16 vCPUs (AMD EPYC)."]}